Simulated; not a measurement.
{"series": "Ni in place of Al at the grain boundaries of Al3Sc (L12)", "what_changes": "the boundary", "about": "These values are gathered from the members' own records, and the series may have further members that aren't given here. A pair of members is compared in the methods that have both. The methods disagree on it if two put it in opposite orders, each by more than any stated margin, and it's otherwise too close to tell if one is within that margin. Signs are counted likewise. A percentage is null where the mean size is within the margin. Agreement between methods doesn't show that they're right.", "quantities": [{"quantity": "segregation energy, in eV: the guest's lowest form at the boundary less its lowest in the bulk, so negative where it's bound", "methods_and_checks": ["r²SCAN relaxations, from a learned potential's search, with the other methods as single points on those structures, scaled to their own lattices. They're at 0 K, with one guest in a small periodic cell. A guest is kept to its named sort of site, in the bulk too, though it may prefer another. In our tests on 6 cases in conducting compounds, twice the area moved the lowest segregation energy by 0.03 eV on average (3% of the mean size, and at most 0.05 eV), and the change in the work of separation by 0.02 eV on average (2% of the mean size, and at most 0.03 eV). Harder searches on other potentials found a form over 0.05 eV lower, in the bulk or at the boundary, in 1 of 20 random cases, and on the faces in 1 of 20. The wider cells were of NiAl, RuAl and TiN, the searches were in those, ZrN and TaN, and neither had a silicide or an antisite. Too few measurements could be compared to pass or fail our segregation energies in conducting compounds. Against the only one, a loosely measured free energy in NiAl, r²SCAN bound the guest too strongly, by 438% of the measured size."], "members": [{"member": "Σ5 (210)[001] symmetric tilt boundary", "r²SCAN": -0.96, "PBEsol": -0.91, "RPBE": -0.81}, {"member": "Σ3 (112)[1-10] symmetric tilt boundary", "r²SCAN": -0.21, "PBEsol": -0.21, "RPBE": -0.12}, {"member": "Σ5 (310)[001] symmetric tilt boundary", "r²SCAN": -1.19, "PBEsol": -1.09, "RPBE": -0.98}], "agreement": {"margin": 0.05, "all methods": {"on_each_member's_sign": {"agree": 3, "disagree": 0}, "on_each_pair's_order": {"agree": 3, "disagree": 0}}, "PBEsol against r²SCAN": {"on_each_member's_sign": {"agree": 3, "disagree": 0}, "on_each_pair's_order": {"agree": 3, "disagree": 0}, "mean_difference": 0.05, "mean_absolute_difference_as_percent_of_the_mean_size": 6.4, "mean_absolute_difference_in_changes_between_members_as_percent_of_their_mean_size": 10.2}, "RPBE against r²SCAN": {"on_each_member's_sign": {"agree": 3, "disagree": 0}, "on_each_pair's_order": {"agree": 3, "disagree": 0}, "mean_difference": 0.15, "mean_absolute_difference_as_percent_of_the_mean_size": 19.1, "mean_absolute_difference_in_changes_between_members_as_percent_of_their_mean_size": 12.2}}}, {"quantity": "change in the ideal work of separation, in eV for each guest, when the boundary is parted into two free faces, with the guest in its lowest form on or just under either face", "methods_and_checks": ["r²SCAN relaxations, from a learned potential's search, with the other methods as single points on those structures, scaled to their own lattices. They're at 0 K, with one guest in a small periodic cell. A guest is kept to its named sort of site, in the bulk too, though it may prefer another. In our tests on 6 cases in conducting compounds, twice the area moved the lowest segregation energy by 0.03 eV on average (3% of the mean size, and at most 0.05 eV), and the change in the work of separation by 0.02 eV on average (2% of the mean size, and at most 0.03 eV). Harder searches on other potentials found a form over 0.05 eV lower, in the bulk or at the boundary, in 1 of 20 random cases, and on the faces in 1 of 20. The wider cells were of NiAl, RuAl and TiN, the searches were in those, ZrN and TaN, and neither had a silicide or an antisite. Too few measurements could be compared to pass or fail our changes to cohesion in conducting compounds. r²SCAN had the right sign for 0 of 2 guests that mechanical tests find to strengthen NiAl's boundaries, or for 2 of 2 with the guest left where the cut finds it. No other compound was checked."], "members": [{"member": "Σ5 (210)[001] symmetric tilt boundary", "r²SCAN": 0.98, "PBEsol": 1.08, "RPBE": 0.98}, {"member": "Σ3 (112)[1-10] symmetric tilt boundary", "note": "In r²SCAN, on the faces, the cell without the guest is magnetic, which may be an artefact. ", "r²SCAN": -0.32, "PBEsol": -0.23, "RPBE": -0.26}, {"member": "Σ5 (310)[001] symmetric tilt boundary", "r²SCAN": 0.41, "PBEsol": 0.4, "RPBE": 0.41}], "agreement": {"margin": 0.05, "all methods": {"on_each_member's_sign": {"agree": 3, "disagree": 0}, "on_each_pair's_order": {"agree": 3, "disagree": 0}}, "PBEsol against r²SCAN": {"on_each_member's_sign": {"agree": 3, "disagree": 0}, "on_each_pair's_order": {"agree": 3, "disagree": 0}, "mean_difference": 0.06, "mean_absolute_difference_as_percent_of_the_mean_size": 11.7, "mean_absolute_difference_in_changes_between_members_as_percent_of_their_mean_size": 8.5}, "RPBE against r²SCAN": {"on_each_member's_sign": {"agree": 3, "disagree": 0}, "on_each_pair's_order": {"agree": 3, "disagree": 0}, "mean_difference": 0.02, "mean_absolute_difference_as_percent_of_the_mean_size": 3.5, "mean_absolute_difference_in_changes_between_members_as_percent_of_their_mean_size": 4.6}}}]}